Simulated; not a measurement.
{"formula": "FeO3", "space_group": "C2/m", "property": "surface energy and band edges", "of": {"face": "(1 0 -1)", "termination": "Fe, with O at 0.17 Å beneath it as cut"}, "method": {"name": "r²SCAN+U+rVV10 (U = 2.5 eV on Fe) on a slab", "program": "dft"}, "notes": ["The cut breaks 9.1 Fe–O (1.86 to 1.89 Å) bonds per nm², for the two new faces together.", "In the slab, the orbitals that have a U started from the crystal's own filling. The free atoms were slightly shaken. The outer ions' other fillings weren't searched, and one may lie lower.", "The slab is bare and stoichiometric. A learned potential (PET-OMat) chose its cut and starting positions, from which r²SCAN+U+rVV10 relaxed it, with its middle held.", "The remaining notes are on the crystal's structure and ground state.", "A non-collinear magnetic order, of which none was calculated, may be lower.", "In our tests on oxides, the gap in r²SCAN with a U missed measured ones by 0.5 eV on average, and was about as often too wide as too narrow.", "r²SCAN+U+rVV10 can choose the wrong magnetic order, or give one to a crystal that really has none."], "caution": "Some of these results are doubtful; see the notes after them.", "values": {"surface_energy_J_per_m2": null, "ionisation_energy_eV": null, "electron_affinity_eV": null}, "structure": {"cell": {"a": 14.642, "b": 2.746, "c": 5.381, "beta": 84.79}, "sites": [["Fe", "4i", 0.1879, 0, 0.3425], ["O", "4i", -0.0085, 0, 0.1115], ["O", "4i", 0.3232, 0, 0.4191], ["O", "4i", 0.3259, 0, 0.8651]], "relaxed_in": "r²SCAN+U+rVV10 (U = 2.5 eV on Fe)", "starting_structure": "a calculated one from the Alexandria database", "slab": {"atoms": 80, "thickness_A": 12.2, "surface_cell": {"a": 5.49, "b": 16.05, "gamma": 89.9}}}, "ground_state": {"method": "r²SCAN+U+rVV10", "program": "dft", "energy_above_hull_meV_per_atom": 288, "magnetic_order": "antiferromagnetic"}, "notes_on_the_results": {"notes": ["Those differ slightly, which adds to the error of any difference between the runs, and can by itself fail a check.", "The slab, or the cell that it's set against, may not have kept the crystal's state of spins and orbitals, since the slab has under a quarter of that cell's gap. So its figures are unreliable, and none is given as a value.", "The remaining notes are on the crystal's structure and ground state.", "The crystal's relaxation moved far from the starting structure.", "The crystal holds O₂ or O₃ units that are hardly reduced. They gain from oxygen's fitted energy without having reacted, so it looks more stable than it is.", "In its magnetic order, a distortion strains the crystal by up to 0.3%, which is averaged out in the structure that is given."], "on_the_method": {"known_error": "None applies, since it gives no value."}}, "run_times": {"this_property": ["The learned potential PET-OMat, first guess at the structure, which DFT may not use (16 atoms): 11 s on 4 vCPUs (Intel Xeon).", "The learned potential PET-OMat, screening and relaxations of candidate slabs, 4 runs: from 2.8 min (at most 96 atoms, 1 face) to 10 min (at most 96 atoms, 13 faces) on 16 vCPUs, summing to 23 min.", "r²SCAN+U+rVV10 relaxation in a fixed cell, with its SCF unconverged (80 atoms, 3 k-points, spin-polarised, cell with vacuum, 3 steps): 57 min on 16 vCPUs (Intel Xeon).", "r²SCAN+U+rVV10 relaxation in a fixed cell (80 atoms, 3 k-points, spin-polarised, cell with vacuum, 23 steps): 3.2 h on 32 vCPUs (Intel Xeon).", "r²SCAN+U+rVV10 relaxation in a fixed cell (48 atoms, 6 k-points, spin-polarised, cell with vacuum, 19 steps): 19 min on 16 vCPUs (AMD EPYC).", "r²SCAN+U+rVV10 single point, 11 runs (spin-polarised): from 4 s (16 atoms, 72 k-points) to 3.6 min (80 atoms, 12 k-points, cell with vacuum) on 16 vCPUs, summing to 9.4 min.", "r²SCAN+U+rVV10 relaxation in a fixed cell, 6 runs (spin-polarised): from 33 s (16 atoms, 72 k-points, 6 steps) to 3.1 min (48 atoms, 6 k-points, cell with vacuum, 15 steps) on 16 vCPUs, summing to 9.1 min.", "r²SCAN+U+rVV10 single point with band energies, 2 runs (spin-polarised): 4 s (16 atoms, 48 k-points, bands at 1 k-point) and 4.4 min (80 atoms, 12 k-points, bands at 22 k-points, cell with vacuum) on 16 vCPUs.", "HSE06 single point with band energies (16 atoms, 48 k-points, bands at 3 k-points, spin-polarised): 20 s on 16 vCPUs (AMD EPYC).", "HSE06 single point (48 atoms, 6 k-points, spin-polarised, cell with vacuum): 46 min on 16 vCPUs (Intel Xeon).", "Together these used 147 vCPU-hours.", "These runs were for 4 cuts of its faces together."]}}